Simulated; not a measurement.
{"formula": "Mg8PbBi6", "space_group": "R-3", "property": "electric field gradients and quadrupole couplings", "method": {"name": "r²SCAN+rVV10", "program": "dft", "known_error": "In our tests on 74 crystals, 83 quadrupole couplings of various elements lay typically 10% from the measured ones, and within 25% four times in five, though small ones can be far off."}, "notes": ["The gradients are for atoms at rest. Vzz is the tensor's principal value of largest size. A coupling is the size of eQVzz/h, for the isotope's tabulated quadrupole moment Q (Stone, IAEA, INDC(NDS)-0833, 2021, and for Bi arXiv:2503.19488). A site's number counts its element's sites in the structure's order. The gradients are calculated with harder PAW data than usual, which can change the gradients at elements other than Bi by about a tenth.", "Spin–orbit coupling is left out, which can move the gradients at and beside Pb and Bi. In our tests it moved some heavy elements' by next to nothing, and Bi's in Bi₂Se₃ by over half.", "The remaining notes are on the crystal's structure and ground state.", "The ground state's two gaps alone don't show whether spin–orbit coupling has inverted the bands.", "Without spin–orbit coupling, the gap in r²SCAN+rVV10 of a compound of Pb, Bi or Po can be far wider than the real one, as it is in PbTe and Bi₂Te₃.", "With spin–orbit coupling a gap in r²SCAN+rVV10 is usually too narrow, unless the bands are inverted, so it needn't be nearer the real one than the gap without."], "structure": {"cell": {"a": 8.132, "c": 22.453}, "sites": [["Mg", "6c", 0, 0, 0.3345], ["Mg", "18f", 0.0061, 0.3223, 0.1241], ["Pb", "3a", 0, 0, 0], ["Bi", "18f", 0.005, 0.3507, 0.9237]], "relaxed_in": "r²SCAN+rVV10", "starting_structure": "a calculated one from the Alexandria database"}, "values": {"sites": {"Mg1": {"Vzz_1e21_V_per_m2": 0.148, "asymmetry": 0.0, "isotope": "25Mg", "quadrupole_coupling_size_MHz": 0.713, "highest_NQR_line_MHz": 0.214}, "Mg2": {"Vzz_1e21_V_per_m2": 0.28, "asymmetry": 0.76, "isotope": "25Mg", "quadrupole_coupling_size_MHz": 1.35, "highest_NQR_line_MHz": 0.371}, "Pb": {"Vzz_1e21_V_per_m2": 0.32, "asymmetry": 0.0}, "Bi": {"Vzz_1e21_V_per_m2": -10.6, "asymmetry": 0.78, "Vzz_axis": "at 89° to its shortest bond (to Mg)", "isotope": "209Bi", "quadrupole_coupling_size_MHz": 108, "highest_NQR_line_MHz": 17.1}}}, "ground_state": {"method": "r²SCAN+rVV10", "program": "dft", "energy_above_hull_meV_per_atom": 1, "magnetic_order": "none"}, "notes_on_the_results": {"notes": ["By Löwdin's projections, Bi's p orbital along the axis of Vzz holds 1.63 electrons, and the two across it 1.53 each on average. These counts move charge from anions to cations, so they compare only between sites with like neighbours, and to about 0.03 electron. In our tests an imbalance of under 0.2 electron followed the gradient poorly."]}, "run_times": {"this_property": ["r²SCAN+rVV10 single point with electric field gradients (15 atoms, 98 k-points, 800 eV cutoff): 28 s on 16 vCPUs (Intel Xeon).", "r²SCAN+rVV10 single point (15 atoms, 98 k-points): 21 s on 16 vCPUs (Intel Xeon).", "Together these used 13 vCPU-minutes."]}}